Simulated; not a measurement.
{"formula": "MnCl2F", "space_group": "C2/m", "property": "relaxed structure and formation energy", "method": {"name": "r²SCAN+U (U = 1.7 eV on Mn)", "program": "dft", "known_error": "On oxides and halides with a U in our tests, it missed measured formation enthalpies by 0.03 eV per atom and volumes by 1% on average. Its competing phases and elements may have used any of our builds. Put on one zero, their energies agreed within 0.13 meV per atom in nine of ten, but about one magnetic run in fifty ended in another state."}, "notes": ["A learned potential took the relaxation's first steps, and DFT finished it. No distortion of lower symmetry was looked for, except any that an order of spins or orbitals brings, so the crystal may be unstable against one.", "The hull is built from a list of measured and predicted phases of these elements, in the same method. Most of those were relaxed by a learned potential and then loosely by DFT, which in a few left the potential's cell as it was.", "The energies of the metals with a U, and of O₂, F₂ and Cl₂, each have a shift that is fitted to measured formation enthalpies.", "In our tests on fluorides of Cr and Co, the method favoured the metal's higher valence by about 0.2 eV per metal atom, which bears on the energy above the hull.", "The formation energy is relative to Mn's fitted energy, Cl₂'s fitted energy and F₂'s fitted energy.", "Our list of phases has no other structure of this formula, so none was compared.", "Its gap is called direct or indirect in the zone of the magnetic cell, which is twice as large as the crystal's primitive cell and folds its bands.", "In our tests on five chlorides and bromides, the gap in r²SCAN with a U was up to 1.5 eV too narrow. We have tested no fluoride, whose gap may be several eV too narrow.", "r²SCAN+U can choose the wrong magnetic order, or give one to a crystal that really has none.", "With a U, an order of the d orbitals can distort a crystal far more than it really does."], "caution": "Some of these results are doubtful; see the notes after them.", "structure": {"cell": {"a": 12.397, "b": 3.868, "c": 3.489, "beta": 101.09}, "sites": [["Mn", "2a", 0, 0, 0], ["Cl", "4i", 0.136, 0, 0.6451], ["F", "2b", 0, 0.5, 0]], "relaxed_in": "r²SCAN+U (U = 1.7 eV on Mn)", "before_relaxation": {"source": "a calculated one from the Open Quantum Materials Database", "space_group": "I-42d", "cell": {"a": 8.811, "c": 3.86}, "sites": [["Mn", "4a", 0, 0, 0], ["Cl", "8d", 0.09, 0.25, 0.125], ["F", "4b", 0, 0, 0.5]]}}, "values": {"formation_energy_eV_per_atom": -1.74, "energy_above_hull_meV_per_atom": 18, "band_gap_eV": 0.15, "gap_is_direct": false, "least_direct_gap_eV": 0.81, "density_g_per_cm3": 2.93, "volume_Å3_per_atom": 20.53, "magnetic_order": "antiferromagnetic", "kind_of_order_is_decided_in_this_method": true, "net_moment_μB_per_formula_unit": 0.0, "dimensions_of_bonding": 2, "is_polar": false, "nearest_neighbours_Å": {"Mn–F": 1.93, "Mn–Cl": 2.28}, "neighbours": {"Mn": "2 F at 1.93 Å (180° apart) and 4 Cl (2 at 2.28 and 2 at 2.54 Å) [MnF₂Cl₄ octahedron, uneven bonds]", "Cl": "2 Mn at 2.28 and 2.54 Å (93° apart)", "F": "2 Mn at 1.93 Å (180° apart)"}, "shortest_distances_of_other_pairs_Å": {"Mn–Mn": 3.49}, "lowest_mixture_of_other_formulas": [{"formula": "MnCl3", "space_group": "P-1", "share_of_atoms": 0.667, "formation_energy_eV_per_atom": -1.249, "structure_is_by_analogy": true}, {"formula": "MnF3", "space_group": "C2/c", "share_of_atoms": 0.333, "formation_energy_eV_per_atom": -2.774, "structure_is_from": "the Materials Project"}], "energy_above_that_mixture_meV_per_atom": 18}, "notes_on_the_results": {"notes": ["The crystal's relaxation began in space group I-42d with 8 atoms in the primitive cell, and didn't keep that symmetry.", "Through its 4 Cl and 2 F, Mn shares edges with 2 Mn, and corners with 2 Mn (Mn–F–Mn 180°).", "The strongest bonds, judged by their lengths, form layers, and the shortest contact between those is Cl–Cl at 3.72 Å.", "The pattern of the opposed spins is in doubt, since the order that was lowest in rougher runs seems to lack a change of structure by which the ground state gained.", "Occupations of the d shells' natural orbitals, out of 1 for each spin, with U = 1.7 eV on Mn: Mn, majority 1.00 × 3, 0.97, 0.56 and minority 0.23, 0.13, 0.08, 0.06, 0.05.", "The electrons with a U may settle in several states, and this is the lowest that a search found in this cell. The orbitals with a U have less symmetry than the starting structure, and the atoms were free to follow."]}, "run_times": {"relaxation_and_ground_state": ["The learned potential PET-OMat, first guess at the structure, which DFT may not use (8 atoms): 5 s on 4 vCPUs (AMD EPYC).", "r²SCAN+U single point, 27 runs (spin-polarised): from 12 s (8 atoms, 160 k-points, light settings) to 90 s (8 atoms, 648 k-points) on 4 vCPUs (Intel Xeon), summing to 14 min.", "r²SCAN+U single point, 32 runs (spin-polarised): from 10 s (16 atoms, 96 k-points, light settings) to 72 s (32 atoms, 60 k-points, light settings) on 16 vCPUs, summing to 15 min.", "r²SCAN+U search for the lowest filling of the orbitals, 3 runs (spin-polarised, light settings): from 14 s (8 atoms, 24 k-points) to 32 s (16 atoms, 8 k-points) on 4 vCPUs (Intel Xeon), summing to 60 s.", "r²SCAN+U relaxation, 43 runs (spin-polarised): from 17 s (8 atoms, 320 k-points, 3 steps) to 11 min (16 atoms, 180 k-points, 22 steps) on 16 vCPUs (Intel Xeon), summing to 60 min.", "r²SCAN+U single point, 2 runs (16 atoms, 96 k-points, spin-polarised, light settings): 12 to 15 s each on 16 vCPUs.", "r²SCAN+U single point with band energies, 2 runs (8 atoms, 288 k-points, spin-polarised): 33 s (bands at 21 k-points) and 81 s (bands at 389 k-points) on 16 vCPUs (Intel Xeon).", "Together these used 22 vCPU-hours."]}}